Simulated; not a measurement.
{"material": "amorphous Mg₀.₅Nd₀.₅O₀.₉₁N₀.₂₃ on GaSb", "family": "amorphous insulators on silicon, germanium and other cubic channels", "design": {"channel": "GaSb", "host": "Mg", "guest": "Nd", "share": 0.5, "nitrogen": 0.2}, "what": "one periodic stack of amorphous Mg₀.₅Nd₀.₅O₀.₉₁N₀.₂₃ and GaSb(001), with two interfaces", "formula": "Ga48Mg39Nd39N21O78Sb40", "method": "A stack is periodic, with two abrupt interfaces on GaSb(001), and has no native oxide, interlayer, hydrogen or fixed charge. Both of the channel's faces end in Ga. The insulator has just enough extra anions to take the electrons of the faces' cut bonds. The insulator was melted and quenched between the faces by the learned potential PET-MAD, with every mass set to 25 u, under restraints that keep the channel whole, its back bonds free of anions, the anions apart and the film unpolarised. Then r²SCAN relaxed it for up to about eight steps at one k-point, with the channel's inner planes held, and lined up the two sides by the potentials at their atoms. The insulator's edges are medians over 6 cells of the glass alone, which PET-MAD quenched and r²SCAN relaxed. They are from PBE0 with 1/ε∞ of exact exchange, in one snapshot of PET-MAD's zero-point and 300 K vibrations. The channel's edges are HSE06's at r²SCAN's lattice, with the valence edge raised as spin–orbit coupling raises r²SCAN's. The code is our DFT code, but for the channel's lattice and spin–orbit shift and the glass's ε∞, which are VASP's.", "check_against_measurements": {"summary": "This method failed its check, against internal photoemission from one group on 12 channels and photoemission from seven groups on silicon. Between channels, a change in the insulator's conduction edge over the channel's valence edge was 0.68 eV off (root mean square), where 0.5 was allowed and predicting no change gives 0.70. A change of insulator was 0.69 eV off for electrons, against 0.64, and 0.87 for holes, against 0.92. Without silica, both were about twice as far off as predicting no change. Against internal photoemission, the conduction edges of insulators other than silica lay 0.5 eV too low on silicon, on average, and 0.5 eV too high on germanium. Barriers for holes were 0.7 eV too high on average, and Al₂O₃'s and HfO₂'s on silicon 0.9 to 2.3 eV too high. Nine of the alloy channels weren't compared, SiGe among them. The channel's gap, which the barrier for electrons subtracts, is unchecked, as are the density, the permittivity and the bonds.", "properties": {}}, "known_limit": "Where our DFT code holds a lanthanide's 4f shell in the core, it uses pslibrary's PAW files with an added f projector. That projector was set by agreement with VASP, so a repeat in VASP isn't wholly independent.", "caveats": ["The potential feels no long-range field, and it sets where the ions near the interface end up, and so the interface's dipole. Melting eight pairs again in r²SCAN moved their mean barriers by up to 0.7 eV, and the standard errors leave that out.", "A stack has a gap if r²SCAN gives it over 0.3 eV at its one k-point. The others are averaged in, and the mean is unsound if they are the majority.", "The learned potential treated Nd as La. DFT has Nd with its 4f shell in the core, so the edges leave out any 4f levels.", "By our own rule, a cell is partly crystallised if its cations' strongest Bragg peak is over half a perfect crystal's. Glassy ones have 0.15 to 0.4 of it, and some lie between.", "The hybrid's gaps of these glasses can miss those of real films by about 2 eV either way. Silica's is 9.9 eV against a measured 8.9 (Afanas'ev and Stesmans, 2000)."], "this_stack": {"electron_barrier_ev": 0.8, "hole_barrier_ev": 2.147, "r2scan_gap_at_one_k_point_ev": 0.979}, "mean_of_all_stacks": {"electron_barrier_ev": 1.509, "hole_barrier_ev": 1.439, "percent_with_a_gap": 60.0}, "partly_crystallised": false, "strongest_bragg_peak_of_the_cations": 0.216, "mean_atom_of_the_channel_faces": {"bonds_to_insulator_anions": 1.938, "bonds_to_insulator_cations": 0.125, "bonds_along_the_face": 0.0, "share_with_under_four_bonds": 0.125}, "largest_force_left_ev_angstrom": 0.48, "quench_ps": 14.1, "structure_from_learned_potential": {"lattice_angstrom": [[12.272, 0.0, 0.0], [0.0, 12.272, 0.0], [0.0, 0.0, 35.592]], "sites_fractional": [["Ga", 0.029, 0.0097, 0.4371], ["Ga", 0.2397, 0.1722, 0.4308], ["Ga", 0.0286, 0.5092, 0.4363], ["Ga", 0.2298, 0.7167, 0.4344], ["Ga", 0.5205, 0.0476, 0.4319], ["Ga", 0.7148, 0.2337, 0.4314], ["Ga", 0.5468, 0.5342, 0.4406], ["Ga", 0.7259, 0.7017, 0.4238], ["Sb", 0.1338, 0.3586, 0.3926], ["Sb", 0.3836, 0.1175, 0.3813], ["Sb", 0.1199, 0.8622, 0.3906], ["Sb", 0.3856, 0.6218, 0.3929], ["Sb", 0.6181, 0.3801, 0.3886], ["Sb", 0.8861, 0.1329, 0.393], ["Sb", 0.6254, 0.8737, 0.3934], ["Sb", 0.89, 0.6161, 0.3872], ["Ga", 0.0001, 0.251, 0.3457], ["Ga", 0.243, 0.9878, 0.345], ["Ga", 0.9997, 0.7502, 0.3436], ["Ga", 0.2539, 0.4956, 0.348], ["Ga", 0.5033, 0.2575, 0.3427], ["Ga", 0.7574, 0.0028, 0.3485], ["Ga", 0.5009, 0.7504, 0.3465], ["Ga", 0.7508, 0.4969, 0.3452], ["Sb", 0.125, 0.125, 0.3017], ["Sb", 0.375, 0.375, 0.3017], ["Sb", 0.125, 0.625, 0.3017], ["Sb", 0.375, 0.875, 0.3017], ["Sb", 0.625, 0.125, 0.3017], ["Sb", 0.875, 0.375, 0.3017], ["Sb", 0.625, 0.625, 0.3017], ["Sb", 0.875, 0.875, 0.3017], ["Ga", 0.0, 0.0, 0.2586], ["Ga", 0.25, 0.25, 0.2586], ["Ga", 0.0, 0.5, 0.2586], ["Ga", 0.25, 0.75, 0.2586], ["Ga", 0.5, 0.0, 0.2586], ["Ga", 0.75, 0.25, 0.2586], ["Ga", 0.5, 0.5, 0.2586], ["Ga", 0.75, 0.75, 0.2586], ["Sb", 0.125, 0.375, 0.2155], ["Sb", 0.375, 0.125, 0.2155], ["Sb", 0.125, 0.875, 0.2155], ["Sb", 0.375, 0.625, 0.2155], ["Sb", 0.625, 0.375, 0.2155], ["Sb", 0.875, 0.125, 0.2155], ["Sb", 0.625, 0.875, 0.2155], ["Sb", 0.875, 0.625, 0.2155], ["Ga", 0.0, 0.25, 0.1724], ["Ga", 0.25, 0.0, 0.1724], ["Ga", 0.0, 0.75, 0.1724], ["Ga", 0.25, 0.5, 0.1724], ["Ga", 0.5, 0.25, 0.1724], ["Ga", 0.75, 0.0, 0.1724], ["Ga", 0.5, 0.75, 0.1724], ["Ga", 0.75, 0.5, 0.1724], ["Sb", 0.125, 0.125, 0.1293], ["Sb", 0.375, 0.375, 0.1293], ["Sb", 0.125, 0.625, 0.1293], ["Sb", 0.375, 0.875, 0.1293], ["Sb", 0.625, 0.125, 0.1293], ["Sb", 0.875, 0.375, 0.1293], ["Sb", 0.625, 0.625, 0.1293], ["Sb", 0.875, 0.875, 0.1293], ["Ga", 0.0033, 0.9991, 0.0869], ["Ga", 0.2529, 0.2439, 0.0849], ["Ga", 0.9992, 0.5039, 0.0835], ["Ga", 0.2501, 0.7494, 0.086], ["Ga", 0.4965, 0.0056, 0.0808], ["Ga", 0.7505, 0.2488, 0.0885], ["Ga", 0.4988, 0.503, 0.0852], ["Ga", 0.7476, 0.7527, 0.0819], ["Sb", 0.1325, 0.3779, 0.0431], ["Sb", 0.3558, 0.1177, 0.036], ["Sb", 0.129, 0.8781, 0.0427], ["Sb", 0.3684, 0.6258, 0.0412], ["Sb", 0.6264, 0.3667, 0.0444], ["Sb", 0.8816, 0.1287, 0.0449], ["Sb", 0.6276, 0.8768, 0.0317], ["Sb", 0.873, 0.626, 0.0359], ["Ga", 0.9917, 0.2728, 0.001], ["Ga", 0.2433, 0.9444, 0.9823], ["Ga", 0.9894, 0.7884, 0.9962], ["Ga", 0.2644, 0.481, 0.9942], ["Ga", 0.454, 0.2801, 0.0004], ["Ga", 0.8076, 0.9788, 0.9958], ["Ga", 0.4483, 0.7584, 0.989], ["Ga", 0.7682, 0.4418, 0.9936], ["Mg", 0.0322, 0.9969, 0.7652], ["O", 0.8963, 0.2093, 0.706], ["N", 0.3346, 0.9171, 0.5436], ["O", 0.875, 0.6673, 0.729], ["Mg", 0.1914, 0.1693, 0.9299], ["Mg", 0.0177, 0.0362, 0.9497], ["O", 0.9151, 0.0419, 0.8018], ["Mg", 0.2989, 0.8673, 0.6874], ["Mg", 0.7998, 0.5764, 0.6903], ["O", 0.0353, 0.1937, 0.5302], ["O", 0.8616, 0.6705, 0.9153], ["O", 0.9947, 0.2678, 0.8279], ["Nd", 0.0477, 0.0951, 0.8461], ["N", 0.0274, 0.6921, 0.6226], ["Mg", 0.133, 0.7868, 0.5936], ["N", 0.6946, 0.5072, 0.9534], ["Mg", 0.5173, 0.2215, 0.9152], ["O", 0.4626, 0.2307, 0.6423], ["O", 0.1743, 0.2495, 0.8815], ["Mg", 0.6779, 0.3679, 0.74], ["O", 0.9593, 0.409, 0.8967], ["N", 0.5783, 0.7176, 0.7365], ["O", 0.7884, 0.4149, 0.7015], ["O", 0.2258, 0.8306, 0.6398], ["Mg", 0.6772, 0.4485, 0.9003], ["Mg", 0.7293, 0.6491, 0.5227], ["O", 0.7603, 0.0869, 0.9589], ["Mg", 0.9384, 0.3639, 0.7158], ["O", 0.8289, 0.854, 0.8626], ["Nd", 0.4027, 0.9537, 0.6062], ["Nd", 0.2839, 0.44, 0.4705], ["O", 0.4403, 0.7753, 0.6047], ["Mg", 0.0196, 0.6271, 0.8372], ["N", 0.5756, 0.0807, 0.8825], ["Nd", 0.5799, 0.7986, 0.677], ["Nd", 0.9182, 0.8956, 0.5316], ["O", 0.6636, 0.2147, 0.7211], ["N", 0.9818, 0.4162, 0.5731], ["Nd", 0.03, 0.5628, 0.5313], ["Mg", 0.3084, 0.94, 0.4826], ["Nd", 0.8756, 0.252, 0.9205], ["Nd", 0.3194, 0.6571, 0.6394], ["O", 0.2885, 0.2467, 0.4755], ["Nd", 0.7172, 0.9764, 0.905], ["O", 0.5373, 0.6061, 0.6504], ["O", 0.1529, 0.5945, 0.4543], ["Nd", 0.2392, 0.6999, 0.926], ["O", 0.107, 0.3731, 0.7008], ["N", 0.9564, 0.4681, 0.4797], ["O", 0.2198, 0.6668, 0.5683], ["N", 0.3434, 0.0294, 0.8403], ["Nd", 0.0431, 0.7989, 0.6794], ["Nd", 0.7979, 0.3937, 0.5966], ["Mg", 0.196, 0.9984, 0.5523], ["Mg", 0.3795, 0.1546, 0.5126], ["N", 0.1924, 0.5138, 0.9475], ["N", 0.1155, 0.1309, 0.7472], ["Mg", 0.8075, 0.8268, 0.721], ["Mg", 0.2752, 0.5124, 0.5704], ["Mg", 0.5448, 0.6557, 0.5964], ["Nd", 0.8614, 0.4174, 0.8233], ["O", 0.1921, 0.8698, 0.7278], ["Nd", 0.4139, 0.7891, 0.7618], ["O", 0.3389, 0.8153, 0.8819], ["Mg", 0.0095, 0.5868, 0.7439], ["O", 0.1, 0.4871, 0.8344], ["O", 0.4697, 0.466, 0.4794], ["Mg", 0.5113, 0.9873, 0.8267], ["N", 0.6486, 0.1094, 0.4522], ["O", 0.636, 0.5719, 0.8628], ["O", 0.5079, 0.6604, 0.9523], ["Nd", 0.6071, 0.1797, 0.5959], ["O", 0.2709, 0.2435, 0.8015], ["Nd", 0.1412, 0.2862, 0.5795], ["O", 0.4608, 0.3084, 0.8371], ["O", 0.5227, 0.3954, 0.9071], ["Mg", 0.5252, 0.4933, 0.9563], ["O", 0.2737, 0.7551, 0.8034], ["Mg", 0.4941, 0.4638, 0.8564], ["O", 0.1296, 0.9395, 0.8067], ["Mg", 0.485, 0.5811, 0.7051], ["O", 0.1066, 0.6102, 0.6995], ["Mg", 0.0756, 0.3603, 0.8647], ["Nd", 0.463, 0.4255, 0.6284], ["O", 0.55, 0.2102, 0.9675], ["O", 0.2085, 0.4458, 0.527], ["O", 0.9282, 0.9504, 0.7241], ["O", 0.4559, 0.5406, 0.8076], ["O", 0.4302, 0.9505, 0.6735], ["O", 0.9168, 0.9648, 0.469], ["Nd", 0.5154, 0.097, 0.706], ["Mg", 0.5886, 0.0679, 0.505], ["O", 0.0814, 0.898, 0.5586], ["O", 0.7005, 0.9544, 0.5145], ["Nd", 0.6277, 0.582, 0.7865], ["O", 0.6525, 0.7925, 0.9051], ["Nd", 0.8974, 0.2966, 0.5131], ["Mg", 0.6288, 0.8907, 0.7692], ["O", 0.5379, 0.8223, 0.8169], ["O", 0.7586, 0.2124, 0.632], ["O", 0.2546, 0.4655, 0.7658], ["Mg", 0.7923, 0.4872, 0.4729], ["O", 0.365, 0.5564, 0.8798], ["O", 0.4688, 0.9734, 0.7605], ["Nd", 0.0483, 0.1119, 0.6855], ["O", 0.9637, 0.4412, 0.7625], ["Nd", 0.315, 0.3956, 0.9147], ["Nd", 0.2752, 0.2905, 0.6722], ["Mg", 0.8784, 0.7149, 0.7836], ["Nd", 0.0511, 0.5126, 0.6391], ["O", 0.7406, 0.3338, 0.4705], ["O", 0.4408, 0.033, 0.4775], ["N", 0.8903, 0.3642, 0.9754], ["Mg", 0.7699, 0.6947, 0.8693], ["O", 0.8532, 0.5356, 0.6395], ["N", 0.6974, 0.3773, 0.7956], ["N", 0.6738, 0.6092, 0.4613], ["O", 0.68, 0.9611, 0.7149], ["N", 0.1818, 0.0031, 0.9372], ["Mg", 0.7598, 0.9873, 0.4642], ["O", 0.0633, 0.7226, 0.9554], ["Mg", 0.7649, 0.2644, 0.6818], ["N", 0.1642, 0.06, 0.4583], ["Mg", 0.259, 0.8817, 0.839], ["Mg", 0.6672, 0.8864, 0.5636], ["O", 0.2979, 0.7828, 0.4744], ["N", 0.2451, 0.4259, 0.6177], ["Nd", 0.6356, 0.2228, 0.8339], ["O", 0.5553, 0.4696, 0.7368], ["O", 0.5211, 0.1878, 0.5336], ["Mg", 0.674, 0.1696, 0.9944], ["Nd", 0.6035, 0.3675, 0.5208], ["Nd", 0.3782, 0.9933, 0.9091], ["O", 0.6699, 0.0303, 0.8025], ["N", 0.9119, 0.9, 0.968], ["O", 0.7459, 0.3182, 0.8765], ["Nd", 0.1154, 0.3153, 0.774], ["O", 0.1595, 0.1906, 0.6378], ["O", 0.3794, 0.727, 0.6962], ["Nd", 0.5017, 0.7197, 0.8751], ["Nd", 0.262, 0.5758, 0.8226], ["Mg", 0.1456, 0.8032, 0.7762], ["Nd", 0.9762, 0.8221, 0.9043], ["O", 0.0453, 0.1954, 0.9581], ["Nd", 0.4164, 0.3634, 0.7718], ["Nd", 0.8087, 0.9762, 0.6438], ["O", 0.8822, 0.7067, 0.5336], ["O", 0.9417, 0.0595, 0.8983], ["N", 0.3913, 0.4022, 0.9767], ["Nd", 0.7981, 0.0858, 0.7489], ["O", 0.855, 0.62, 0.8274], ["O", 0.8141, 0.8961, 0.5866], ["O", 0.6002, 0.3822, 0.5887], ["O", 0.7504, 0.4905, 0.5297], ["Nd", 0.7083, 0.6921, 0.9585], ["O", 0.2505, 0.146, 0.5453], ["O", 0.4255, 0.5609, 0.5791], ["O", 0.356, 0.4869, 0.6878], ["N", 0.3519, 0.8495, 0.964], ["O", 0.6494, 0.7226, 0.563], ["Mg", 0.3285, 0.1996, 0.8522], ["Mg", 0.1589, 0.1706, 0.5004], ["Nd", 0.8391, 0.7059, 0.6066], ["O", 0.9876, 0.963, 0.6492], ["Nd", 0.9905, 0.5307, 0.945], ["Nd", 0.3658, 0.7385, 0.5358], ["O", 0.7804, 0.8355, 0.7765], ["O", 0.38, 0.2103, 0.7286], ["O", 0.5899, 0.9854, 0.5994], ["O", 0.0389, 0.6908, 0.7855], ["Mg", 0.2164, 0.5047, 0.7146], ["N", 0.7798, 0.7914, 0.6635], ["Mg", 0.8054, 0.9361, 0.8175], ["O", 0.1054, 0.708, 0.8749], ["O", 0.7492, 0.2581, 0.5505], ["O", 0.3561, 0.1927, 0.9126], ["Nd", 0.2857, 0.0721, 0.773]]}, "structure_after_r2scan": {"lattice_angstrom": [[12.272, 0.0, 0.0], [0.0, 12.272, 0.0], [0.0, 0.0, 35.592]], "sites_fractional": [["Ga", 0.0254, 0.0109, 0.4395], ["Ga", 0.2327, 0.1801, 0.4323], ["Ga", 0.0276, 0.5145, 0.4396], ["Ga", 0.23, 0.7195, 0.4364], ["Ga", 0.5169, 0.0506, 0.4337], ["Ga", 0.7154, 0.2364, 0.433], ["Ga", 0.5389, 0.5348, 0.4415], ["Ga", 0.7201, 0.7032, 0.4241], ["Sb", 0.1299, 0.3628, 0.3942], ["Sb", 0.3789, 0.1213, 0.3834], ["Sb", 0.1179, 0.8626, 0.3926], ["Sb", 0.3847, 0.6255, 0.3938], ["Sb", 0.6172, 0.3801, 0.3896], ["Sb", 0.8851, 0.1336, 0.394], ["Sb", 0.6214, 0.8758, 0.3937], ["Sb", 0.8895, 0.6189, 0.3885], ["Ga", 0.0002, 0.2519, 0.3463], ["Ga", 0.2432, 0.9874, 0.3462], ["Ga", 0.0004, 0.7512, 0.344], ["Ga", 0.2545, 0.4954, 0.3492], ["Ga", 0.5018, 0.257, 0.3434], ["Ga", 0.7571, 0.0026, 0.3493], ["Ga", 0.4999, 0.7507, 0.3463], ["Ga", 0.7507, 0.4968, 0.346], ["Sb", 0.125, 0.125, 0.3017], ["Sb", 0.375, 0.375, 0.3017], ["Sb", 0.125, 0.625, 0.3017], ["Sb", 0.375, 0.875, 0.3017], ["Sb", 0.625, 0.125, 0.3017], ["Sb", 0.875, 0.375, 0.3017], ["Sb", 0.625, 0.625, 0.3017], ["Sb", 0.875, 0.875, 0.3017], ["Ga", 0.0, 0.0, 0.2586], ["Ga", 0.25, 0.25, 0.2586], ["Ga", 0.0, 0.5, 0.2586], ["Ga", 0.25, 0.75, 0.2586], ["Ga", 0.5, 0.0, 0.2586], ["Ga", 0.75, 0.25, 0.2586], ["Ga", 0.5, 0.5, 0.2586], ["Ga", 0.75, 0.75, 0.2586], ["Sb", 0.125, 0.375, 0.2155], ["Sb", 0.375, 0.125, 0.2155], ["Sb", 0.125, 0.875, 0.2155], ["Sb", 0.375, 0.625, 0.2155], ["Sb", 0.625, 0.375, 0.2155], ["Sb", 0.875, 0.125, 0.2155], ["Sb", 0.625, 0.875, 0.2155], ["Sb", 0.875, 0.625, 0.2155], ["Ga", 0.0, 0.25, 0.1724], ["Ga", 0.25, 0.0, 0.1724], ["Ga", 0.0, 0.75, 0.1724], ["Ga", 0.25, 0.5, 0.1724], ["Ga", 0.5, 0.25, 0.1724], ["Ga", 0.75, 0.0, 0.1724], ["Ga", 0.5, 0.75, 0.1724], ["Ga", 0.75, 0.5, 0.1724], ["Sb", 0.125, 0.125, 0.1293], ["Sb", 0.375, 0.375, 0.1293], ["Sb", 0.125, 0.625, 0.1293], ["Sb", 0.375, 0.875, 0.1293], ["Sb", 0.625, 0.125, 0.1293], ["Sb", 0.875, 0.375, 0.1293], ["Sb", 0.625, 0.625, 0.1293], ["Sb", 0.875, 0.875, 0.1293], ["Ga", 0.0037, 0.9983, 0.0878], ["Ga", 0.2503, 0.2449, 0.0837], ["Ga", 0.9991, 0.5039, 0.0836], ["Ga", 0.248, 0.7517, 0.086], ["Ga", 0.497, 0.006, 0.08], ["Ga", 0.746, 0.251, 0.0877], ["Ga", 0.4927, 0.5098, 0.0863], ["Ga", 0.7455, 0.7515, 0.0804], ["Sb", 0.1224, 0.3744, 0.0414], ["Sb", 0.3593, 0.1196, 0.035], ["Sb", 0.1261, 0.8795, 0.0427], ["Sb", 0.3621, 0.6256, 0.041], ["Sb", 0.621, 0.3792, 0.0468], ["Sb", 0.8788, 0.1254, 0.0466], ["Sb", 0.6232, 0.8749, 0.0302], ["Sb", 0.8735, 0.6237, 0.0344], ["Ga", 0.9738, 0.2689, 0.0005], ["Ga", 0.2417, 0.9506, 0.9841], ["Ga", 0.984, 0.7931, 0.996], ["Ga", 0.257, 0.4824, 0.9946], ["Ga", 0.4607, 0.2864, 0.0012], ["Ga", 0.7997, 0.986, 0.9949], ["Ga", 0.4413, 0.7581, 0.9881], ["Ga", 0.7608, 0.451, 0.9943], ["Mg", 0.0263, 0.9925, 0.7594], ["O", 0.8832, 0.2138, 0.7052], ["N", 0.3266, 0.9287, 0.5493], ["O", 0.8563, 0.6736, 0.7297], ["Mg", 0.1866, 0.1801, 0.9312], ["Mg", 0.0153, 0.041, 0.9495], ["O", 0.9051, 0.0446, 0.799], ["Mg", 0.2749, 0.8811, 0.6906], ["Mg", 0.7767, 0.5828, 0.6917], ["O", 0.0255, 0.2089, 0.5315], ["O", 0.8517, 0.6782, 0.9156], ["O", 0.9909, 0.2774, 0.8298], ["Nd", 0.0357, 0.0967, 0.8397], ["N", 0.0043, 0.6983, 0.6222], ["Mg", 0.1138, 0.7941, 0.595], ["N", 0.686, 0.5129, 0.9535], ["Mg", 0.5117, 0.2229, 0.9172], ["O", 0.4429, 0.2515, 0.6405], ["O", 0.18, 0.278, 0.8863], ["Mg", 0.6652, 0.3649, 0.7423], ["O", 0.9536, 0.4165, 0.8986], ["N", 0.5671, 0.7044, 0.7378], ["O", 0.7752, 0.4217, 0.7053], ["O", 0.2012, 0.8268, 0.6442], ["Mg", 0.6698, 0.4496, 0.9006], ["Mg", 0.7173, 0.6546, 0.5243], ["O", 0.7628, 0.0918, 0.9561], ["Mg", 0.9252, 0.3686, 0.7179], ["O", 0.8144, 0.8662, 0.864], ["Nd", 0.4073, 0.9647, 0.6098], ["Nd", 0.2765, 0.4431, 0.4754], ["O", 0.4415, 0.7903, 0.6185], ["Mg", 0.0097, 0.641, 0.8374], ["N", 0.564, 0.08, 0.8832], ["Nd", 0.5546, 0.8034, 0.6811], ["Nd", 0.9085, 0.8957, 0.5335], ["O", 0.6523, 0.2136, 0.7213], ["N", 0.9676, 0.427, 0.5759], ["Nd", 0.0172, 0.5727, 0.5355], ["Mg", 0.2983, 0.9512, 0.4835], ["Nd", 0.8812, 0.2505, 0.9162], ["Nd", 0.307, 0.6669, 0.6464], ["O", 0.2788, 0.2545, 0.4774], ["Nd", 0.7019, 0.9776, 0.9066], ["O", 0.5216, 0.6051, 0.6534], ["O", 0.1563, 0.5947, 0.4563], ["Nd", 0.2285, 0.708, 0.9259], ["O", 0.0955, 0.3777, 0.7039], ["N", 0.9504, 0.4794, 0.4827], ["O", 0.1886, 0.6767, 0.5646], ["N", 0.3273, 0.0341, 0.8426], ["Nd", 0.0235, 0.8077, 0.6795], ["Nd", 0.7749, 0.4103, 0.5963], ["Mg", 0.1867, 0.0106, 0.5587], ["Mg", 0.3699, 0.1627, 0.5149], ["N", 0.1829, 0.5206, 0.9482], ["N", 0.1035, 0.1378, 0.7469], ["Mg", 0.7829, 0.8305, 0.722], ["Mg", 0.2553, 0.5302, 0.573], ["Mg", 0.5304, 0.669, 0.6002], ["Nd", 0.8579, 0.4242, 0.8236], ["O", 0.1479, 0.8861, 0.7268], ["Nd", 0.4114, 0.7866, 0.7658], ["O", 0.3297, 0.8169, 0.882], ["Mg", 0.9917, 0.5933, 0.7445], ["O", 0.0904, 0.5031, 0.8366], ["O", 0.4627, 0.4657, 0.4807], ["Mg", 0.497, 0.9951, 0.8333], ["N", 0.645, 0.1134, 0.4539], ["O", 0.6221, 0.5761, 0.8629], ["O", 0.497, 0.6621, 0.9502], ["Nd", 0.5906, 0.2014, 0.5969], ["O", 0.2527, 0.2464, 0.8048], ["Nd", 0.1302, 0.3011, 0.5801], ["O", 0.454, 0.3108, 0.8359], ["O", 0.5139, 0.3988, 0.9069], ["Mg", 0.5176, 0.4953, 0.9563], ["O", 0.2601, 0.7557, 0.8019], ["Mg", 0.4831, 0.4675, 0.8567], ["O", 0.1221, 0.9463, 0.8055], ["Mg", 0.4788, 0.5723, 0.7079], ["O", 0.0896, 0.6162, 0.6999], ["Mg", 0.0726, 0.373, 0.8658], ["Nd", 0.4432, 0.4401, 0.6264], ["O", 0.5645, 0.2302, 0.9681], ["O", 0.1995, 0.4467, 0.5314], ["O", 0.9044, 0.9533, 0.7222], ["O", 0.4411, 0.5463, 0.8083], ["O", 0.4059, 0.9696, 0.6755], ["O", 0.9131, 0.9665, 0.4718], ["Nd", 0.4991, 0.0988, 0.7105], ["Mg", 0.5826, 0.0753, 0.5066], ["O", 0.07, 0.91, 0.5603], ["O", 0.6953, 0.9598, 0.5161], ["Nd", 0.614, 0.5738, 0.7878], ["O", 0.6406, 0.7957, 0.906], ["Nd", 0.8889, 0.3157, 0.5185], ["Mg", 0.6135, 0.9083, 0.7726], ["O", 0.5247, 0.8326, 0.8202], ["O", 0.7363, 0.2504, 0.6313], ["O", 0.239, 0.4675, 0.768], ["Mg", 0.7867, 0.4936, 0.4734], ["O", 0.3533, 0.5605, 0.8797], ["O", 0.448, 0.9724, 0.7597], ["Nd", 0.0347, 0.1219, 0.6846], ["O", 0.9529, 0.4453, 0.765], ["Nd", 0.3094, 0.4025, 0.9159], ["Nd", 0.2596, 0.3035, 0.6712], ["Mg", 0.8607, 0.7224, 0.784], ["Nd", 0.0269, 0.5243, 0.6397], ["O", 0.7404, 0.3376, 0.4722], ["O", 0.4343, 0.0398, 0.4796], ["N", 0.852, 0.3367, 0.9765], ["Mg", 0.7572, 0.7032, 0.8695], ["O", 0.8301, 0.5429, 0.6408], ["N", 0.6932, 0.3813, 0.7975], ["N", 0.6663, 0.6118, 0.4617], ["O", 0.6572, 0.9632, 0.7174], ["N", 0.1804, 0.0136, 0.94], ["Mg", 0.7576, 0.9952, 0.4664], ["O", 0.0559, 0.7291, 0.9543], ["Mg", 0.7509, 0.2745, 0.6827], ["N", 0.16, 0.0648, 0.4603], ["Mg", 0.246, 0.8819, 0.8396], ["Mg", 0.6594, 0.8963, 0.5655], ["O", 0.2886, 0.7923, 0.4771], ["N", 0.2311, 0.4403, 0.6204], ["Nd", 0.6286, 0.2311, 0.8343], ["O", 0.5377, 0.4584, 0.7405], ["O", 0.5138, 0.1977, 0.5344], ["Mg", 0.7094, 0.2151, 0.9853], ["Nd", 0.5994, 0.3684, 0.5197], ["Nd", 0.3609, 0.9963, 0.9093], ["O", 0.659, 0.0463, 0.8025], ["N", 0.9083, 0.9063, 0.9685], ["O", 0.7408, 0.3173, 0.8776], ["Nd", 0.1045, 0.3185, 0.7735], ["O", 0.1404, 0.205, 0.6381], ["O", 0.3601, 0.7471, 0.7018], ["Nd", 0.4907, 0.7209, 0.8769], ["Nd", 0.253, 0.5809, 0.8227], ["Mg", 0.1326, 0.8069, 0.7753], ["Nd", 0.961, 0.831, 0.9053], ["O", 0.0359, 0.2015, 0.9574], ["Nd", 0.3973, 0.3658, 0.7737], ["Nd", 0.7934, 0.9738, 0.6454], ["O", 0.8718, 0.7112, 0.536], ["O", 0.9501, 0.0638, 0.896], ["N", 0.3857, 0.4044, 0.9782], ["Nd", 0.7864, 0.087, 0.747], ["O", 0.8429, 0.6238, 0.8282], ["O", 0.8062, 0.9008, 0.5879], ["O", 0.5773, 0.3979, 0.5854], ["O", 0.7404, 0.4963, 0.5313], ["Nd", 0.6977, 0.6951, 0.9573], ["O", 0.2391, 0.1573, 0.5478], ["O", 0.4002, 0.5906, 0.583], ["O", 0.3404, 0.4967, 0.6896], ["N", 0.3406, 0.8473, 0.9642], ["O", 0.6394, 0.7294, 0.5663], ["Mg", 0.3188, 0.2061, 0.8546], ["Mg", 0.1481, 0.1761, 0.5024], ["Nd", 0.8203, 0.7124, 0.6081], ["O", 0.9743, 0.9724, 0.6502], ["Nd", 0.9866, 0.543, 0.9434], ["Nd", 0.3404, 0.7516, 0.5383], ["O", 0.7618, 0.843, 0.7782], ["O", 0.3671, 0.215, 0.7324], ["O", 0.5875, 0.0049, 0.6007], ["O", 0.0213, 0.7007, 0.7854], ["Mg", 0.1992, 0.5097, 0.7162], ["N", 0.754, 0.7971, 0.664], ["Mg", 0.7928, 0.946, 0.8182], ["O", 0.0935, 0.7275, 0.875], ["O", 0.7365, 0.2667, 0.5522], ["O", 0.3523, 0.1955, 0.9151], ["Nd", 0.2722, 0.0819, 0.7749]]}, "definitions": "The barrier for holes is the channel's valence edge less the insulator's, and that for electrons is the insulator's conduction edge less the channel's. By our own rule, the glass's valence edge passes over one filled level for every 20 anions, which in oxides usually puts it 0.2 to 0.7 eV under the highest, and with nitrogen can put it further. Its conduction edge passes over up to as many empty levels that are spread over fewer than ten atoms.", "run_times": ["r²SCAN and HSE06 on the channel's crystal in our DFT code (8 atoms): 64 s on 16 vCPUs (AMD EPYC).", "melt, quench and vibrations of the glass with PET-MAD, 6 runs (111 atoms): 1,107 to 4,014 s each on 4 vCPUs (AMD EPYC, Intel Xeon).", "r²SCAN relaxation of the glass in our DFT code, 6 runs (111 atoms): 157 to 807 s each on 16 vCPUs (AMD EPYC, Intel Xeon).", "levels of the glass in our DFT code, once with HSE06 and twice with dielectric-dependent PBE0, 6 runs (111 atoms): 294 to 798 s each on 16 vCPUs (AMD EPYC, Intel Xeon).", "melt and quench of the insulator on the channel with PET-MAD, 10 runs (265 atoms): 499 to 1,721 s each on 16 vCPUs (AMD EPYC, Intel Xeon).", "r²SCAN relaxation of the stack in our DFT code, 10 runs (265 atoms): 516 to 1,469 s each on 16 vCPUs (AMD EPYC, Intel Xeon)."]}